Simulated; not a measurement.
{"property": "capture of carriers at a defect's level", "host": "Hf₀.₅Zr₀.₅O₂ in hafnia's polar orthorhombic form, with Hf and Zr in alternate (001) planes", "formula": "HfZrO4", "space_group": "Pc", "defect": "N on a site of O next to Sc on a site of Hf", "symbol": "N_O–Sc_Hf", "level": "(0/-1)", "lies_on": "site 2 of O's 4 kinds (2 Hf and 1 Zr at a mean 2.11 Å in the crystal)", "series": ["Capture at the levels of N_O–Sc_Hf in Hf₀.₅Zr₀.₅O₂ in hafnia's polar orthorhombic form, with Hf and Zr in alternate (001) planes", "Capture at the (0/-1) level of N_O in Hf₀.₅Zr₀.₅O₂ in hafnia's polar orthorhombic form, with Hf and Zr in alternate (001) planes, alone and with a neighbouring defect", "Capture at the (0/-1) level of Sc_Hf in Hf₀.₅Zr₀.₅O₂ in hafnia's polar orthorhombic form, with Hf and Zr in alternate (001) planes, alone and with a neighbouring defect"], "method": "Every value is calculated by DFT, and not measured, in our plane-wave PAW DFT code. Each is under its method's name: the screened hybrid HSE06; DD-r²SCAN, which is r²SCAN with a share of 1/ε∞ = 0.205 of unscreened exact exchange; the middle-range hybrid HISS; or plain r²SCAN, whose gap is too narrow. The cell has 144 sites, on r²SCAN's lattice, with one mean-value k-point and smooth cutoffs centred on 510 eV (HSE06 and HISS) and 540 eV (DD-r²SCAN and r²SCAN). Each charge's start came from a search of many sites, shapes and spins in r²SCAN and HSE06, on an earlier build. HSE06 relaxed those starts. To find two states that a downhill path joins, one charge's structure is then given the other charge and relaxed. Each method relaxed both states at those spins, and followed each along the line through the minima, with closed shells kept unpolarised. Lower electronic states were searched for at both minima's structures, and not at the other points. The points take a looser SCF tolerance than the default, which moved a test's energy by under 0.2 meV. Where the carrier leaves its orbital on the defect, the difference of the two curves is extended as a straight line. Levels have Kumagai and Oba's correction (Phys. Rev. B 89, 195205), and count from that method's own band edges. The ions beyond the cell are added, as a second vibration that a point charge displaces, to the relaxation energies, Huang–Rhys factors, light, barriers and cross-sections. Cross-sections follow Alkauskas, Yan and Van de Walle (Phys. Rev. B 90, 075202), on each method's anharmonic curves. All take HSE06's electron–phonon coupling with the bands within 26 meV of the edge, uncorrected for the cell's charge, and a point charge's Sommerfeld factor at HSE06's harmonic mean mass. That analysis is by our own code. There is no spin–orbit coupling, dispersion term, vibrational entropy or narrowing of the gap by vibrations.", "lab_check": {"result": "This kind missed most of the marks that were set before it was compared with measurements. Only its levels passed. The figures are HSE06's, mostly for Si, Ge and GaN, and no gate oxide or silicon nitride was checked.", "levels": "Passed in HSE06 and DD-r²SCAN, and missed in the other two. 55 of 57 were found, and missed by 0.13 eV on average (10% of the gap), and by up to 0.67. DD-r²SCAN's missed by 0.13, HISS's by 0.18 and r²SCAN's by 0.28. Differences within a host missed by 0.14 eV, which is 90% of their mean size, though those over 0.2 eV had the right sign in 93% of pairs. The only three in oxides (Ga₂O₃ and ZnO) were all about 0.4 eV too shallow (34 to 71% of their depth). HSE06's gaps of GaN and AlN are 8% too narrow, and the other hybrids' 5 to 16% too wide. Oxides' gaps may be further off.", "relaxation_energies": "Missed. 20 were too large by 0.17 eV on average (53% of the measured mean), as an offset and not a factor, and the other hybrids' were larger still. In GaN about 0.07 eV of that comes from how the measured ones are defined. Changes within a host were good to 28%, and those over 0.1 eV had the right sign in 96% of pairs. Ten phonon energies were 37% too low, largely as they leave out the ions beyond the cell.", "light": "Missed. All 16 energies were too low, by 0.45 eV on average (17%; DD-r²SCAN's missed by 12% and HISS's by 11%) and by up to 1.3 in ZnO, though changes over 0.2 eV within a host all had the right sign. Ten widths in GaN were within 11% on average, but their order was unreliable.", "cross_sections": "Missed badly. 30 of 44 got a value. The 16 that release under three times their relaxation energy were off by a median factor of 10, and by up to 10⁵. The other 14 were off by a median factor of about 6,000, and by up to 10¹⁰ or more, nearly all too low, as were all 7 at attractive centres.", "barriers": "Missed. The cross-sections' own had a value for only 11, which missed by 0.02 eV on average, or as much as their size. Of the 16 classical barriers on the curves, 8 were under 0.1 eV, and the rest were 0.12 to 2.3 eV. So a high barrier or a small cross-section here doesn't show that the real capture is slow."}, "known_error": "A random sample, of 69 levels of 25 defects, was repeated in HSE06 in a cell about twice as large, at one k-point. In gaps over 2 eV the levels moved by 0.3% of the gap on average, the relaxation energies by 1.5% of their mean and the barriers by 5% of theirs. In narrower gaps those were 1.3%, 7% and 27%, the last mostly in a few cases. Cross-sections typically moved under twofold, but at worst by over 10⁵ (in Ge). By the later, fuller set of those repeats, about one in nine distances between the minima, and one in seven Huang–Rhys factors, moved by 10% or more. Searching 26 crossings in all coordinates changed their barriers by about 20% of their mean, and lowered 5 by over 0.1 eV. In a small cell, VASP's HSE06 repeated 172 sums of the two relaxation energies to 0.3% of their mean in the wider gaps, and to 0.5% in the narrower. In one more it ended in another electronic state, and was 55% higher. A barrier that rests on an extended curve is rough. Searching 61 defects again, with three times the random moves, found a lower state at 7 of their 183 stable charges (4%).", "definitions": "Q is the mass-weighted distance along the straight line from the higher charge's minimum (x = 0) to the lower's (x = 1). A charge's relaxation energy is its energy at the other's structure above its own minimum. Its phonon energy is from the cell's curvature along Q about that minimum, and its Huang–Rhys factor counts the phonons in its relaxation. A barrier on the curves is the least classical energy at which the two states meet, with the carrier at its band's edge. Tunnelling or a crossing off the line can make a real activation energy far lower, and a repulsive centre's field adds to it. Marcus's is (released − λ)²/4λ, for the mean relaxation energy λ, where the two are within twofold. A capture is inverted if it releases more than the final charge's relaxation energy. Light's energies are vertical ones, between the level and that band's edge. They're given where they lie in the gap and both charges keep the carrier on the defect, and don't show that it glows. A width is at half height, for a Gaussian. It takes one vibration along the line for all those in the cell, and so is narrower than they would give wherever soft and stiff ones both take part. A cross-section is for direct capture by many phonons alone, into one final structure, and is the coefficient over √(3kT/m), with the density-of-states mass. It leaves out capture through excited or hydrogen-like states, other vibrations, Auger capture and light, so a real one can be far larger. The carrier is taken to be in its band, though many oxides trap holes by themselves. A host's atom between the sites, with an empty site beside it, has sometimes just swung aside by about 1 Å, with its bonds whole. A small v is a vacancy.", "notes_with_values_in_HSE06_unless_they_name_another_method": ["In this host HSE06 traps a hole with no defect, about 0.35 eV from its band's edge. So a defect binds one only by as much as its level is deeper than that.", "Some of these results are doubtful; see the notes after them."], "band_gap_eV": {"HSE06": 5.62, "DD-r²SCAN": 6.33, "HISS": 6.49, "r²SCAN": 4.47}, "level_above_valence_band_eV": {"HSE06": 2.37, "DD-r²SCAN": 2.48, "HISS": 2.81, "r²SCAN": 1.38}, "distance_between_the_minima_u½Å": {"HSE06": 5.81, "DD-r²SCAN": 5.78, "HISS": 5.87, "r²SCAN": 5.6}, "longest_move_of_an_atom_Å": {"HSE06": 0.86, "DD-r²SCAN": 0.86, "HISS": 0.89, "r²SCAN": 0.82}, "part_of_each_relaxation_energy_from_ions_beyond_the_cell_eV": 0.29, "states": [{"charge": 0, "net_spin_μB": 0, "structure_in_HSE06": "One Sc lies on a 7-fold site of Hf, with 6 O at 2.01 to 2.28 Å and 1 N at 2.21 Å. One N lies 0.42 Å from a 3-fold site of O, with 1 O at 1.49 Å, 1 Hf at 2.14 Å, 1 Sc at 2.21 Å and 2 Zr at 2.23 to 2.82 Å. Those two atoms are 2.21 Å apart. Of the host's other atoms, these have drawn apart: Hf–O from 2.14 to 3.12 Å.", "relaxation_energy_eV": {"HSE06": 2.43, "DD-r²SCAN": 2.38, "HISS": 2.67, "r²SCAN": 1.82}, "phonon_energy_meV": {"HSE06": 67, "DD-r²SCAN": 66, "HISS": 72, "r²SCAN": 61}, "Huang_Rhys_factor": {"HSE06": 35.0, "DD-r²SCAN": 35.0, "HISS": 37.0, "r²SCAN": 29.0}}, {"charge": -1, "net_spin_μB": 1, "structure_in_HSE06": "One Sc lies on a 7-fold site of Hf, with 6 O at 2.07 to 2.32 Å and 1 N at 2.18 Å. One N lies on a 3-fold site of O, with 1 Hf at 2.09 Å, 1 Zr at 2.17 Å, 1 Sc at 2.18 Å and 2 O at 2.62 to 2.70 Å. Those two atoms are 2.18 Å apart.", "relaxation_is_a_rough_one_from_an_extended_curve_in": "HSE06, DD-r²SCAN, HISS and r²SCAN", "relaxation_energy_eV": {"HSE06": 3.96, "DD-r²SCAN": 4.31, "HISS": 4.52, "r²SCAN": 3.85}, "phonon_energy_meV": {"HSE06": 41, "DD-r²SCAN": 42, "HISS": 44, "r²SCAN": 41}, "Huang_Rhys_factor": {"HSE06": 92.0, "DD-r²SCAN": 99.0, "HISS": 100.0, "r²SCAN": 90.0}}], "electron_capture": {"reaction": "N_O–Sc_Hf(0) + e⁻ → N_O–Sc_Hf(-1)", "centre": "neutral", "energy_released_eV": {"HSE06": 3.25, "DD-r²SCAN": 3.85, "HISS": 3.68, "r²SCAN": 3.09}, "barrier_rests_on_an_extended_curve_in": "HSE06, DD-r²SCAN, HISS and r²SCAN", "barrier_on_the_curves_eV": {"HSE06": 0.09, "DD-r²SCAN": 0.03, "r²SCAN": 0.08}, "Marcus's_barrier_eV": {"HSE06": 0.0, "DD-r²SCAN": 0.02, "HISS": 0.0}, "absorbed_light_that_frees_the_carrier_eV": {"DD-r²SCAN": 6.24, "HISS": 6.35}, "direct_multiphonon_cross_section_at_300_K_cm²": {"HSE06": 2.6e-16, "DD-r²SCAN": 1.4e-15, "HISS": 1.3e-16, "r²SCAN": 2.4e-16}, "its_range_among_the_hybrids_in_decades": 1.0, "in_HSE06": {"coupling_eV_per_u½Å": 0.0068, "coupling_taken_at": "N_O–Sc_Hf(-1)", "Sommerfeld_factor_at_300_K": 1.0, "coefficient_at_300_K_cm³_per_s": 2.2e-09, "cross_section_cm²": {"150 K": 2.1e-16, "450 K": 3.4e-16}, "its_activation_energy_near_300_K_eV": 0.02}}, "hole_capture": {"reaction": "N_O–Sc_Hf(-1) + h⁺ → N_O–Sc_Hf(0)", "centre": "attractive", "energy_released_eV": {"HSE06": 2.37, "DD-r²SCAN": 2.48, "HISS": 2.81, "r²SCAN": 1.38}, "barrier_on_the_curves_eV": {"HSE06": 0.0, "DD-r²SCAN": 0.01, "HISS": 0.01}, "Marcus's_barrier_eV": {"HSE06": 0.05, "DD-r²SCAN": 0.06, "HISS": 0.04}, "emitted_light_eV": {"DD-r²SCAN": 0.1, "HISS": 0.15}, "no_cross_section": "No usable electron–phonon coupling was obtained."}, "agreement_between_methods": {"the_level_lies": {"in the gap's lower half": "HSE06, DD-r²SCAN, HISS and r²SCAN"}, "the_lower_barrier_on_the_curves_is": {"the hole's": "HSE06 and HISS", "neither, within 0.05 eV or both too high": "DD-r²SCAN and r²SCAN"}, "the_electron's_capture_is": {"not inverted": "HSE06, DD-r²SCAN, HISS and r²SCAN"}, "the_hole's_capture_is": {"not inverted": "HSE06 and r²SCAN", "inverted": "DD-r²SCAN and HISS"}, "range_of_λ_among_the_hybrids_as_percent_of_its_mean": 12}, "atoms_in_HSE06": {"orbital_that_takes_the_carrier": "By Löwdin's projections at x = 0.5 and one k-point, which can make like atoms differ, it has 54% on N1 (mostly p) and 23% on O1 (mostly p), and 2% on the half of the atoms that is furthest from the defect.", "bonds_and_near_distances_that_change_most_Å_from_0_to_-1": ["O1–N1 1.485 → 2.696", "Hf2–O1 3.124 → 2.121", "Zr2–N1 2.825 → 3.165", "Zr2–O9 2.165 → 2.315", "Hf2–O11 2.006 → 2.139", "O3–Sc1 2.105 → 2.232"], "columns": "atom | place at x = 0, in Å from the defect's middle | move to x = 1, in Å | moments at x = 0 and 1, in μB | Bader charges likewise", "nearest_atoms": ["Sc1 | -0.69 0.72 0.48 | -0.04 -0.20 -0.08 | 0.00 0.02 | 2.13 2.16", "N1 | 0.69 -0.72 -0.48 | 0.33 0.17 0.11 | 0.00 0.72 | -1.02 -1.29", "O1 | -0.77 -1.04 -0.50 | -0.84 -0.15 0.12 | 0.00 0.04 | -0.95 -1.37", "O2 | -2.12 1.57 1.68 | -0.01 -0.05 -0.03 | 0.00 0.00 | -1.38 -1.38", "O3 | 0.57 1.92 1.67 | -0.03 -0.04 -0.03 | 0.00 0.01 | -1.38 -1.38", "Hf1 | 1.91 -2.25 0.36 | 0.03 -0.01 0.01 | 0.00 0.04 | 2.74 2.72", "O4 | 0.39 1.94 -0.91 | -0.02 -0.01 -0.01 | 0.00 0.01 | -1.39 -1.39", "O5 | -0.19 -0.46 2.30 | -0.02 -0.03 -0.01 | 0.00 0.00 | -1.35 -1.35", "Zr1 | 1.52 0.48 -2.17 | 0.04 0.02 -0.03 | 0.00 0.03 | 2.71 2.69", "O6 | -2.31 1.52 -0.90 | -0.03 0.02 -0.02 | 0.00 0.00 | -1.39 -1.38", "O7 | 0.33 -3.33 -0.94 | 0.01 0.13 0.05 | 0.00 0.03 | -1.37 -1.39", "O8 | -0.13 -0.53 -3.06 | -0.04 0.02 0.14 | 0.00 0.02 | -1.35 -1.36", "Zr2 | -0.92 -2.22 -2.26 | -0.13 0.05 0.11 | 0.00 0.01 | 2.73 2.73", "O9 | 0.58 -3.21 -3.47 | -0.01 0.01 0.02 | 0.00 0.00 | -1.38 -1.39", "O10 | -2.31 -3.34 -0.89 | 0.01 -0.23 -0.01 | 0.00 0.00 | -1.40 -1.39", "Hf2 | -3.47 -2.27 0.46 | 0.15 0.09 -0.09 | 0.00 0.00 | 2.75 2.77", "O11 | -4.75 -3.23 1.67 | 0.03 0.03 -0.03 | 0.00 0.00 | -1.37 -1.39"]}, "curves_in_HSE06": {"columns": "x | Q in u½Å | the cell's energy in eV above its own minimum, of N_O–Sc_Hf(0) | of N_O–Sc_Hf(-1). Brackets mark a point that the curve leaves out, as one charge's electrons are changing their state there or before it, and a dash one that wasn't obtained.", "points": ["-0.29 | -1.70 | 2.676 | (5.941)", "-0.23 | -1.36 | 1.458 | (4.724)", "-0.17 | -0.98 | 0.632 | (3.899)", "-0.12 | -0.70 | 0.285 | (3.552)", "0.00 | 0.00 | 0.000 | (3.263)", "0.12 | 0.73 | 0.174 | 2.900", "0.25 | 1.45 | 0.535 | 2.183", "0.38 | 2.18 | 0.935 | 1.536", "0.50 | 2.90 | 1.297 | 1.029", "0.62 | 3.63 | 1.586 | 0.628", "0.75 | 4.36 | 1.798 | 0.310", "0.88 | 5.08 | 1.963 | 0.088", "1.00 | 5.81 | 2.142 | 0.000", "1.16 | 6.76 | 2.569 | 0.211", "1.27 | 7.36 | 3.088 | 0.647", "1.37 | 7.96 | 3.954 | 1.456", "1.46 | 8.51 | 5.200 | 2.666"]}, "host_crystal": {"primitive_cell_Å": ["0.0000 5.0511 0.0000", "-0.0077 0.0000 5.0781", "5.2654 0.0000 -0.0080"], "supercell_matrix": [[-2, 1, -1], [1, -2, -1], [-1, -2, 1]], "nearest_image_Å": 12.5, "means_over_directions_in_r²SCAN": {"optical_permittivity": 4.88, "static_permittivity": 23.6, "mean_longitudinal_optical_phonon_meV": 83}, "masses_of_one_band_and_valley_in_HSE06": {"electron": {"density_of_states": 1.8, "harmonic_mean": 1.8}, "hole": {"density_of_states": 2.5, "harmonic_mean": 1.7}}}, "notes_on_the_results": {"notes_with_values_in_HSE06_unless_they_name_another_method": ["At the other charge's structure N_O–Sc_Hf(0) has a lower electronic state than the one whose values are given: by 0.55 eV in HSE06 (net spin 2 μB), 0.73 eV in DD-r²SCAN (net spin 2 μB), 0.77 eV in HISS (net spin 2 μB) and 0.45 eV in r²SCAN (net spin 2 μB).", "N_O–Sc_Hf(-1) is never the lowest charge (a negative U), by at least 0.13 eV: 0 and -2 are equal at 2.24 eV from the valence band's edge, though their lowest states and its own aren't all on one kind of site.", "In the search for starts this pair at -1 lay above its separated parts at every Fermi level, so there it isn't bound, and would last only while they can't move.", "In HSE06, DD-r²SCAN, HISS and r²SCAN an atom moves by over 0.6 Å, so one straight vibration describes the change only roughly."]}, "run_times": ["HSE06 relaxation and search for lower electronic states in our DFT code, 3 runs (144 atoms): 29 to 53 s each on one H100.", "HSE06 in our DFT code: both charges' relaxations, the points of both curves, and the searches for lower electronic states (144 atoms): 388 s on one H100.", "HSE06 relaxation of the perfect supercell, and band edges in the primitive cell, in our DFT code (144 atoms): 24 s on one H200.", "HSE06 electron–phonon couplings with the band edges in our DFT code (144 atoms): 110 s on one H100.", "DD-r²SCAN in our DFT code: both charges' relaxations, the points of both curves, and the searches for lower electronic states (144 atoms): 477 s on one H100.", "DD-r²SCAN relaxation of the perfect supercell, and band edges in the primitive cell, in our DFT code (144 atoms): 24 s on one H200.", "HISS in our DFT code: both charges' relaxations, the points of both curves, and the searches for lower electronic states (144 atoms): 545 s on one H100.", "HISS relaxation of the perfect supercell, and band edges in the primitive cell, in our DFT code (144 atoms): 34 s on one H200.", "r²SCAN in our DFT code: both charges' relaxations, the points of both curves, and the searches for lower electronic states (144 atoms): 1,141 s on 32 vCPUs (Intel Xeon 6975P-C).", "r²SCAN relaxation of the perfect supercell, and band edges in the primitive cell, in our DFT code (144 atoms): 17 s on 32 vCPUs (AMD EPYC)."]}